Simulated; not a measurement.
{"formula": "YIrSi", "space_group": "Pnma", "property": "core-level shift in X-ray photoemission", "of": {"line": "Ir 4f", "reference": "iridium, in space group 225"}, "method": {"name": "r²SCAN without spin–orbit coupling, with a core electron lifted to the Fermi level on one atom in a supercell of 48 atoms, and the valence electrons relaxed (ΔSCF). Our own script subtracts the reference crystal's result", "program": "VASP 6.6.1", "known_error": "In our tests on 43 lines of metals it missed the measured shifts by 0.3 eV on average, and Pd's and Pt's in intermetallics were about 0.6 too high."}, "notes": ["A positive shift is a higher binding energy than the reference's. The initial-state part is from the level's depth in the ground state, and the screening part is positive where the hole is screened less well than in the reference. Satellites, vibrations and surfaces are left out.", "The level's depth is from the crystal's own cell, and the screening part from two runs of the supercell with the same settings, with the hole and without. There the hole's atom is a species of its own, and the others may have softer PAW files.", "The reference was calculated at its measured structure."], "structure": {"cell": {"a": 6.852, "b": 4.222, "c": 7.428}, "sites": [["Y", "4c", 0.0014, 0.25, 0.1877], ["Ir", "4c", 0.1559, 0.25, 0.5665], ["Si", "4c", 0.3002, 0.25, 0.8912]], "relaxed_in": "r²SCAN", "starting_structure": "a calculated one from the Materials Project"}, "values": {"binding_energy_from_the_fermi_level_eV": 60.22, "binding_energy_shift_eV": -0.58, "initial_state_part_eV": -0.87, "screening_part_eV": 0.29, "counted_from": "the Fermi level", "reference_counted_from": "the Fermi level"}, "ground_state": {"method": "r²SCAN", "program": "our DFT code", "energy_above_hull_meV_per_atom": 0, "magnetic_order": "none"}, "notes_on_the_results": {"notes": ["The remaining notes are on the crystal's structure and ground state.", "An estimate puts this formula's other structure higher. It rests on a stored DFT result in ABINIT's r²SCAN, shifted by a fit to the scale of our DFT code's r²SCAN. Only the shift depends on a structure that a learned potential relaxed."]}, "run_times": {"this_property": ["VASP, r²SCAN ground state with its core levels, 2 runs: 13 s (1 atom, 24×24×24 k-mesh) and 2.1 min (12 atoms, 400 k-points) on 16 vCPUs (AMD EPYC).", "VASP, r²SCAN ΔSCF core-level binding energy from a ground state and a core-hole run, 2 runs: 4.0 min (27 atoms, 4×4×4 k-mesh) and 9.8 min (48 atoms, 3×3×3 k-mesh) on 16 vCPUs (Intel Xeon).", "Together these used 4.3 vCPU-hours.", "Its runs, timed or not, include those on its reference."]}}